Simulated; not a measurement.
{"series": "Core levels after adsorption of the compounds MH4 on bare β-Si₃N₄(0001)", "what_changes": "the central atom M", "about": "These values are gathered from the members' own records, and the series may have further members that aren't given here. A pair of members is compared in the methods that have both. The methods disagree on it if two put it in opposite orders, each by more than any stated margin, and it's otherwise too close to tell if one is within that margin. Signs are counted likewise. A percentage is null where the mean size is within the margin. Agreement between methods doesn't show that they're right.", "quantities": [{"quantity": "shift of the named atom's line from the free molecule's, in eV", "methods_and_checks": ["Plane-wave PAW DFT in VASP 6.6.1, as the difference of total energies with and without a core hole, corrected on a surface for the hole's periodic images. Each functional takes the same structure, which r²SCAN+rVV10 in our DFT code relaxed, mostly from a learned potential's proposal. Each element's binding energies are tied to one measured line, so the functionals' agreement on their size shows little, and it's their changes between members that test them. The runs have a frozen core, and on our test molecules r²SCAN's 2p shifts of Al, Si, P and S were on average 6 to 7% larger than all-electron PySCF's, by up to 0.6 eV, and some metals' were off by as large a share or more. A small shift whose initial- and final-state parts nearly cancel can be off by a larger one. A member with unlike atoms of an element gives the sort that its note names. Unless the quantity names an element, that atom can be of another element from one member to the next, as the one that binds comes first. Outside metals each face has its own zero, its vacuum level, so a change of binding energy between faces includes that of their potentials, and spectra wouldn't show it as it stands. Members can differ in their site and coverage, and their own records have the known errors."], "members": [{"member": "SiH4", "note": "2p3/2 of Si in SiH4, bonded to 4 H; counted from free SiH4's Si bonded to 4 H; its sort is unchecked against measurements", "r²SCAN": -0.37, "HSE06": -0.21, "PBEsol": -0.5}, {"member": "GeH4", "note": "3d5/2 of Ge in GeH4, bonded to 4 H; counted from free GeH4's Ge bonded to 4 H; its sort is unchecked against measurements", "r²SCAN": -0.27, "HSE06": -0.12, "PBEsol": -0.4}], "agreement": {"margin": 0.1, "all methods": {"on_each_member's_sign": {"agree": 2, "disagree": 0}, "on_each_pair's_order": {"agree": 0, "disagree": 0, "too_close_to_tell": 1}}, "HSE06 against r²SCAN": {"on_each_member's_sign": {"agree": 2, "disagree": 0}, "on_each_pair's_order": {"agree": 0, "disagree": 0, "too_close_to_tell": 1}, "mean_difference": 0.155, "mean_absolute_difference_as_percent_of_the_mean_size": 48.4, "mean_absolute_difference_in_changes_between_members_as_percent_of_their_mean_size": null}, "PBEsol against r²SCAN": {"on_each_member's_sign": {"agree": 2, "disagree": 0}, "on_each_pair's_order": {"agree": 0, "disagree": 0, "too_close_to_tell": 1}, "mean_difference": -0.13, "mean_absolute_difference_as_percent_of_the_mean_size": 40.6, "mean_absolute_difference_in_changes_between_members_as_percent_of_their_mean_size": null}}}, {"quantity": "shift from the substrate's own line, of a surface atom that the species has changed, in eV", "methods_and_checks": ["Plane-wave PAW DFT in VASP 6.6.1, as the difference of total energies with and without a core hole, corrected on a surface for the hole's periodic images. Each functional takes the same structure, which r²SCAN+rVV10 in our DFT code relaxed, mostly from a learned potential's proposal. Each element's binding energies are tied to one measured line, so the functionals' agreement on their size shows little, and it's their changes between members that test them. The runs have a frozen core, and on our test molecules r²SCAN's 2p shifts of Al, Si, P and S were on average 6 to 7% larger than all-electron PySCF's, by up to 0.6 eV, and some metals' were off by as large a share or more. A small shift whose initial- and final-state parts nearly cancel can be off by a larger one. A member with unlike atoms of an element gives the sort that its note names. Unless the quantity names an element, that atom can be of another element from one member to the next, as the one that binds comes first. Outside metals each face has its own zero, its vacuum level, so a change of binding energy between faces includes that of their potentials, and spectra wouldn't show it as it stands. Members can differ in their site and coverage, and their own records have the known errors."], "members": [{"member": "SiH4", "note": "2p3/2 of surface Si bonded to 3 N and H; its sort is unchecked against measurements", "r²SCAN": 0.11, "HSE06": 0.19, "PBEsol": 0.09}, {"member": "GeH4", "note": "2p3/2 of surface Si bonded to 3 N and H; its sort is unchecked against measurements", "r²SCAN": 0.07, "HSE06": 0.15, "PBEsol": 0.06}], "agreement": {"margin": 0.1, "all methods": {"on_each_member's_sign": {"agree": 0, "disagree": 0, "too_close_to_tell": 2}, "on_each_pair's_order": {"agree": 0, "disagree": 0, "too_close_to_tell": 1}}, "HSE06 against r²SCAN": {"on_each_member's_sign": {"agree": 1, "disagree": 0, "too_close_to_tell": 1}, "on_each_pair's_order": {"agree": 0, "disagree": 0, "too_close_to_tell": 1}, "mean_difference": 0.08, "mean_absolute_difference_as_percent_of_the_mean_size": null, "mean_absolute_difference_in_changes_between_members_as_percent_of_their_mean_size": null}, "PBEsol against r²SCAN": {"on_each_member's_sign": {"agree": 0, "disagree": 0, "too_close_to_tell": 2}, "on_each_pair's_order": {"agree": 0, "disagree": 0, "too_close_to_tell": 1}, "mean_difference": -0.015, "mean_absolute_difference_as_percent_of_the_mean_size": null, "mean_absolute_difference_in_changes_between_members_as_percent_of_their_mean_size": null}}}]}